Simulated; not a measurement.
{"material": "amorphous Ge₃₄As₁₀Se₃₀Te₂₆", "nominal_atomic_percent": {"As": 10.0, "Ge": 34.0, "Se": 30.0, "Te": 26.0}, "how_its_cells_were_made": "A learned potential (a NEP) cooled 6 melts of about 100 atoms (starting temperature 1200 K) at 0.7 K/ps, under 0.3 GPa, and another, PET-MAD, annealed them. VASP, in r²SCAN+rVV10 without spin, then relaxed each glass's atoms and volume at 0 K. The melts were cooled under a load, which was chosen to bring six trial glasses near their measured densities. So fast a quench leaves more disorder than a real glass has, and the composition may really crystallise or unmix.", "cell": "Number 3 of 6. One cell's values scatter about the glass's.", "atoms_in_the_cell": {"As": 10, "Ge": 34, "Se": 30, "Te": 26}, "structure": {"method": "A learned potential's quench, last relaxed in r²SCAN+rVV10 by our DFT code.", "cubic_cell_side_angstrom": 14.455, "positions_angstrom": {"As": [[0.28, 14.22, 8.96], [10.43, 3.07, 2.26], [13.84, 12.96, 10.91], [1.93, 3.24, 2.19], [6.8, 11.79, 9.35], [5.33, 12.5, 6.03], [12.87, 1.32, 8.49], [3.51, 11.93, 4.33], [13.41, 3.87, 13.56], [8.54, 4.77, 8.79]], "Ge": [[5.08, 4.34, 13.57], [4.16, 6.64, 10.34], [9.57, 9.72, 2.61], [6.59, 2.47, 14.23], [1.74, 5.62, 10.55], [9.82, 1.32, 0.6], [11.56, 6.55, 10.87], [4.66, 10.98, 10.18], [13.97, 10.87, 13.98], [9.93, 8.94, 13.43], [2.67, 5.13, 6.7], [5.38, 8.82, 7.52], [11.84, 14.06, 6.97], [13.17, 6.47, 6.05], [9.05, 2.62, 5.34], [10.84, 6.04, 4.99], [1.35, 4.14, 14.37], [4.18, 0.57, 2.9], [0.76, 5.03, 3.37], [7.35, 13.55, 13.83], [7.91, 11.51, 11.54], [1.77, 7.84, 1.33], [1.29, 11.34, 10.49], [7.23, 4.95, 2.19], [4.99, 1.66, 7.14], [12.4, 9.98, 4.67], [7.46, 7.73, 4.64], [13.6, 6.65, 8.44], [12.74, 3.36, 1.42], [2.99, 11.29, 13.9], [13.02, 1.58, 12.69], [0.95, 10.95, 2.7], [10.37, 10.46, 5.98], [7.54, 7.56, 11.29]], "Se": [[6.66, 11.28, 13.58], [9.02, 11.36, 4.24], [7.64, 8.39, 2.36], [2.42, 14.06, 4.31], [5.35, 6.54, 8.18], [13.17, 5.56, 2.32], [9.45, 5.42, 11.01], [8.49, 13.95, 1.43], [10.27, 10.69, 0.57], [11.36, 8.27, 3.29], [5.47, 8.9, 5.15], [6.85, 2.6, 2.16], [1.83, 6.44, 13.86], [2.19, 6.89, 3.48], [8.71, 13.72, 11.9], [1.34, 7.4, 8.85], [9.73, 9.96, 11.28], [14.16, 9.05, 1.4], [1.29, 9.84, 12.55], [1.1, 12.47, 0.72], [7.44, 9.67, 8.46], [8.73, 2.35, 13.18], [3.06, 3.16, 12.94], [11.89, 8.19, 9.18], [0.19, 4.51, 5.65], [7.98, 7.68, 13.74], [5.98, 5.37, 11.55], [4.08, 13.94, 7.5], [7.08, 5.37, 4.56], [5.41, 0.47, 13.73]], "Te": [[14.21, 13.08, 6.6], [6.55, 14.2, 4.42], [12.1, 7.5, 13.25], [9.58, 5.26, 1.07], [11.89, 14.4, 14.38], [0.72, 0.3, 12.22], [14.38, 8.81, 5.78], [4.84, 8.85, 11.74], [3.38, 12.95, 11.12], [13.17, 4.67, 10.09], [7.84, 2.43, 9.71], [14.42, 1.58, 2.34], [11.37, 1.33, 10.65], [3.31, 10.28, 8.07], [4.96, 2.86, 9.45], [4.02, 3.14, 5.27], [10.53, 3.91, 7.29], [3.74, 9.42, 1.34], [10.96, 0.77, 4.8], [7.53, 0.9, 6.91], [5.12, 6.04, 1.04], [10.27, 12.12, 7.98], [4.92, 12.45, 2.17], [2.04, 3.5, 8.77], [12.94, 12.08, 3.34], [9.41, 7.88, 6.49]]}}, "density": {"method": "The volume that VASP's r²SCAN+rVV10 gave after the learned potential's quench.", "known_error": "It was about 4% under the measured density in 32 chalcogenide glasses and films.", "g_per_cm3": 4.9}, "thermal_conductivity": {"method": "Calculated by the harmonic theory of Allen and Feldman, in r²SCAN+rVV10 without spin, by our plane-wave PAW DFT code. That relaxed the cell's atoms again at its volume, to 0.003 eV/Å, and found its force constants by perturbation theory, at 300 eV and Γ. They were interpolated to 4×4×4 wavevectors, with the long-ranged forces of the Born charges. A mode's diffusivity sums its couplings to the others by the heat flux, and we gave that sum's delta function a Gaussian's standard deviation of 0.38 meV, which is four spacings of the lower half of the modes. The modes have Bose–Einstein statistics, and the structure is frozen at every temperature. Anharmonicity, the long free paths of sound waves, any electrons' heat and a film's interfaces are left out.", "known_error": "It usually reads low, and it failed its check on changes. For about 35 chalcogenide glasses and films at room temperature, it gave a median of about 0.75 of the measured value, and 0.6 to 1.15 for eight in ten. Most bulk selenides read about 0.7, as did Ge₂Sb₂Te₅, the best-measured film, while one laboratory's films and two Te-rich glasses mostly read high. It followed the changes among bulk Ge–Ga–Se glasses, but among like tellurides it did worse than assuming none. Other temperatures are unchecked, and many such glasses soften or crystallise below 600 K.", "at_300_k_w_per_m_k": 0.143, "along_x_y_and_z_at_300_k_w_per_m_k": [0.139, 0.143, 0.147], "by_temperature_w_per_m_k": {"100 K": 0.13, "150 K": 0.137, "200 K": 0.14, "250 K": 0.142, "300 K": 0.143, "400 K": 0.144, "500 K": 0.144, "600 K": 0.144}}, "dielectric_response": {"method": "Perturbation theory in r²SCAN+rVV10 by our DFT code, on one shifted k-point, with the ions' part from the harmonic modes at Γ. One soft mode can dominate that part in a cell.", "known_error": "These weren't checked against measurements, and defect levels in a quenched cell's gap can inflate them. In 99 chalcogenide cells the electronic constant was a median 6% above that of a method in VASP, and the static one 9%. In this cell, the program warned that the k-points may be too few for this response.", "electronic_dielectric_constant": 10.7, "static_dielectric_constant": 17.7, "mean_born_charges_e": {"As": 0.2, "Ge": 2.15, "Se": -1.64, "Te": -0.99}}, "run_times": ["r²SCAN+rVV10 relaxation, perturbation theory with a field and Allen–Feldman sums in our DFT code (100 atoms): 1,118 s on 16 vCPUs (AMD EPYC)."]}